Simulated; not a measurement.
{"formula": "InBr3", "space_group": "C2/m", "property": "relaxed structure and ground state", "method": {"name": "r²SCAN", "program": "dft", "in_general": "The crystal is relaxed with density functional theory in a plane-wave PAW code, using r²SCAN, a meta-GGA functional, with spin. DFT starts from a learned potential's guess (PET-MAD or PET-OMat) where that lies near the starting structure, and from the starting structure too where the guess goes far. A few collinear magnetic orders are tried wherever a moment survives, and the relaxation keeps the starting symmetry unless such an order lowers it. All this is at 0 K, for perfectly ordered crystals, without zero-point energy, spin–orbit coupling, a Hubbard U or long-range dispersion forces."}, "structure": {"cell": {"a": 6.816, "b": 11.798, "c": 6.942, "beta": 108.43}, "sites": [["In", "4g", 0, 0.1666, 0], ["Br", "4i", 0.2222, 0, 0.237], ["Br", "8j", 0.248, 0.1762, 0.7648]], "relaxed_in": "r²SCAN", "starting_structure": "a measured one from the Crystallography Open Database", "before_relaxation": {"space_group": "C2/m", "cell": {"a": 6.646, "b": 11.641, "c": 6.633, "beta": 108.99}, "sites": [["In", "4g", 0, 0.1666, 0], ["Br", "4i", 0.2309, 0, 0.2462], ["Br", "8j", 0.2466, 0.1746, 0.7579]]}}, "values": {"volume_Å3_per_atom": 33.11, "density_g_per_cm3": 4.45, "formation_energy_eV_per_atom": -1.024, "cohesive_energy_eV_per_atom": 2.62, "band_gap_eV": 3.12, "least_direct_gap_eV": 3.26, "magnetic_order": "none"}, "measured": ["Measured at an unlisted temperature: a = 6.646 Å, b = 11.641 Å, c = 6.633 Å and β = 108.99° (Staffel and Meyer, Zeitschrift für anorganische und allgemeine Chemie 563, 27, 1988; COD 1539511). The relaxed volume is 9.1% larger. In the measured cell, the relaxed fractional coordinates put every atom within 0.07 Å of its measured place."], "notes_on_the_results": {"notes": ["Relaxed InBr₃: space group C2/m, 8 atoms in the primitive cell, 33.11 Å³ per atom, 4.45 g/cm³", "Neighbours: In has 6 Br at 2.70 Å [InBr₆ octahedron, angles 86 to 94°]. Br1 has 2 In at 2.70 Å (93° apart). Br2 has 2 In at 2.70 Å (94° apart). The shortest In–In distance is 3.93 Å.", "The strongest bonds, judged by their lengths, form layers, and the shortest contact between those is Br–Br at 4.08 Å.", "Formation energy: −1.024 eV per atom, from tetragonal In (space group I4/mmm) and solid Br₂ (space group Cmce).", "Magnetism: no moments survive from a start with parallel spins.", "Band gap (r²SCAN): 3.12 eV, indirect, from the zone-boundary point k = (0, 1, 0) to Γ. The least direct gap is 3.26 eV, at Γ. Here k is in the reciprocal axes of the conventional cell."]}, "run_times": {"this_calculation": ["r²SCAN single point (8 atoms, 32 k-points, spin-polarised): 15 s on 4 vCPUs (AMD EPYC).", "r²SCAN relaxation (8 atoms, 32 k-points, 6 steps): 19 s on 4 vCPUs (AMD EPYC).", "r²SCAN relaxation (8 atoms, 160 k-points, 2 steps): 6 s on 16 vCPUs (Intel Xeon).", "r²SCAN single point with band energies, 2 runs (8 atoms, 32 k-points): 6 s (bands at 10 k-points) and 20 s (bands at 68 k-points) on 4 vCPUs (AMD EPYC).", "Together these used 5.6 vCPU-minutes."]}}